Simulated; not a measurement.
{"formula": "CaSiF6·2H2O", "space_group": "P2_1/c", "property": "orbital make-up of the electronic states", "method": {"name": "r²SCAN, with Löwdin's projections of the states", "program": "our DFT code", "known_error": "In our tests on 61 crystals, our DFT code and VASP agreed within 0.05 eV on a centre and 1 point on a share nine times in ten, but another choice of orbitals often changes a share by 10 to 60% of itself, and typically moves a centre by 0.1 eV, or by 0.3 for an early metal's d and 0.7 for a metal's p."}, "notes": ["Our DFT code projects the states on free atoms' orbitals, made orthogonal by Löwdin's method, and our own script averages over energy, so counts and shares are approximate.", "A shell's centre is the mean energy of the middle 80% of its filled states, over all its element's atoms, and its marks are the means around their 10% and 90% points. Its count includes its share of the bonds, so a formally empty shell has one too.", "What a shell has below the lowest energy that is counted, as in the 2s bands of N, O and F, is left out, so its count can be short.", "Energies are from the valence-band top, and states are counted down to −12 eV. A shell may have gaps between its marks, so its centre is a mean and needn't be a level. Weight in a distant band can pull a mark far out, and the centre too.", "The shares of the highest filled and the lowest empty state are means over any states that are degenerate with them. Those within 0.3 eV can differ, since a flatter band nearby can outweigh that state.", "The empty d shell of Ca is projected on for the shares, and not for the counts.", "The d shell of Ca is wide enough to take in part of the neighbours' states, so its weight in the filled states can be too high.", "The remaining notes are on the crystal's structure and ground state.", "The gap in r²SCAN is typically 20 to 30% too narrow, by our tests."], "caution": "Some of these results are doubtful; see the notes after them.", "values": {"filled_shells": {"H 1s": {"electrons_per_atom": 0.3, "centre_eV": -5.58, "lower_mark_eV": -6.3, "upper_mark_eV": -2.8}, "Si 3p": {"electrons_per_atom": 0.6, "centre_eV": -4.55, "lower_mark_eV": -4.8, "upper_mark_eV": -3.4}, "O 2p": {"electrons_per_atom": 5.0, "centre_eV": -2.48, "lower_mark_eV": -6.0, "upper_mark_eV": -0.1}, "F 2p": {"electrons_per_atom": 5.7, "centre_eV": -2.35, "lower_mark_eV": -4.9, "upper_mark_eV": -0.7}}, "shares_within_0.3_eV_of_the_valence_band_top_percent": {"O 2p": 79, "F 2p": 19, "Ca 3d": 1, "the rest": 1}, "shares_within_0.3_eV_of_the_conduction_band_bottom_percent": {"H 1s": 27, "O 2p": 2, "F 2p": 1, "Ca 3d": 1, "Si 3p": 1, "the rest": 68}, "shares_of_the_highest_filled_state_percent": {"O 2p": 77, "F 2p": 21, "Ca 3d": 1, "the rest": 1}, "shares_of_the_lowest_empty_state_percent": {"H 1s": 25, "O 2p": 2, "Ca 3d": 1, "the rest": 72}}, "structure": {"cell": {"a": 5.68, "b": 9.107, "c": 11.133, "beta": 111.25}, "sites": [["Ca", "4e", 0.2065, 0.1864, 0.0467], ["H", "4e", 0.2322, 0.5978, 0.6762], ["H", "4e", 0.3347, 0.6469, 0.5707], ["H", "4e", 0.3413, 0.6406, 0.9511], ["H", "4e", 0.4721, 0.13, 0.4072], ["Si", "4e", 0.1357, 0.5379, 0.2345], ["O", "4e", 0.2126, 0.5816, 0.5868], ["O", "4e", 0.4754, 0.6931, 0.018], ["F", "4e", 0.0073, 0.6563, 0.3121], ["F", "4e", 0.0274, 0.6408, 0.1001], ["F", "4e", 0.1433, 0.5549, 0.8156], ["F", "4e", 0.2458, 0.0647, 0.8701], ["F", "4e", 0.2629, 0.0835, 0.6604], ["F", "4e", 0.4082, 0.6379, 0.2843]], "relaxed_in": "r²SCAN", "starting_structure": "a calculated one from the Materials Project"}, "ground_state": {"method": "r²SCAN", "program": "our DFT code", "energy_above_hull_meV_per_atom": 0, "magnetic_order": "none"}, "notes_on_the_results": {"notes": ["The rest of the states lies in shells that aren't named, such as most elements' outer s, or in no orbital, as between the atoms. At the conduction-band bottom it is so large that the named shells are a poor description. Most metals' empty p shells aren't projected on, so their neighbours' counts and shares take in part of that weight."]}, "run_times": {"this_property": ["Our DFT code, r²SCAN single point with density of states, 2 runs (56 atoms, 45 k-points, 360-point k-mesh for the density of states): 1.8 min each on 16 vCPUs (AMD EPYC).", "Of these, the runs added for the analysis of the shells (methods run: r²SCAN) used 29 vCPU-minutes.", "Of these, the runs added for the analysis of the band edges (methods run: r²SCAN) used 29 vCPU-minutes.", "A calculation may also rest on runs that weren't added for it."]}}